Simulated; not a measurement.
{"series": "Core levels of the products of the adsorption of MgCp2 on the metals, nitrides and oxides that meet in selective deposition", "what_changes": "the surface", "about": "These values are gathered from the members' own records, and the series may have further members that aren't given here. A pair of members is compared in the methods that have both. The methods disagree on it if two put it in opposite orders, each by more than any stated margin, and it's otherwise too close to tell if one is within that margin. Signs are counted likewise. A percentage is null where the mean size is within the margin. Agreement between methods doesn't show that they're right.", "quantities": [{"quantity": "Mg 2p3/2 binding energy from the Fermi level, in eV", "methods_and_checks": ["Plane-wave PAW DFT in VASP 6.6.1, as the difference of total energies with and without a core hole, corrected on a surface for the hole's periodic images. Each functional takes the same structure, which r²SCAN+rVV10 in our DFT code relaxed, mostly from a learned potential's proposal. Each element's binding energies are tied to one measured line, so the functionals' agreement on their size shows little, and it's their changes between members that test them. The runs have a frozen core, and on our test molecules r²SCAN's 2p shifts of Al, Si, P and S were on average 6 to 7% larger than all-electron PySCF's, by up to 0.6 eV, and some metals' were off by as large a share or more. A small shift whose initial- and final-state parts nearly cancel can be off by a larger one. A member with unlike atoms of an element gives the sort that its note names. Unless the quantity names an element, that atom can be of another element from one member to the next, as the one that binds comes first. Outside metals each face has its own zero, its vacuum level, so a change of binding energy between faces includes that of their potentials, and spectra wouldn't show it as it stands. Members can differ in their site and coverage, and their own records have the known errors."], "members": [{"member": "bare Cu(111)", "note": "2p3/2 of Mg in C5H5Mg, bonded to 5 C, and to 3 Cu of the surface; its sort is unchecked against measurements", "r²SCAN": 49.93, "RPBE": 49.92, "PBEsol": 49.83}, {"member": "bare Co(0001)", "note": "2p3/2 of Mg in C5H5Mg, bonded to 5 C, and to 3 Co of the surface; its sort is unchecked against measurements", "r²SCAN": 49.93, "RPBE": 49.86, "PBEsol": 49.77}], "agreement": {"margin": 0.1, "all methods": {"on_each_member's_sign": {"agree": 2, "disagree": 0}, "on_each_pair's_order": {"agree": 0, "disagree": 0, "too_close_to_tell": 1}}, "RPBE against r²SCAN": {"on_each_member's_sign": {"agree": 2, "disagree": 0}, "on_each_pair's_order": {"agree": 0, "disagree": 0, "too_close_to_tell": 1}, "mean_difference": -0.04, "mean_absolute_difference_as_percent_of_the_mean_size": 0.1, "mean_absolute_difference_in_changes_between_members_as_percent_of_their_mean_size": null}, "PBEsol against r²SCAN": {"on_each_member's_sign": {"agree": 2, "disagree": 0}, "on_each_pair's_order": {"agree": 0, "disagree": 0, "too_close_to_tell": 1}, "mean_difference": -0.13, "mean_absolute_difference_as_percent_of_the_mean_size": 0.3, "mean_absolute_difference_in_changes_between_members_as_percent_of_their_mean_size": null}}}, {"quantity": "shift from free MgCp2's Mg bonded to 10 C, in eV", "methods_and_checks": ["Plane-wave PAW DFT in VASP 6.6.1, as the difference of total energies with and without a core hole, corrected on a surface for the hole's periodic images. Each functional takes the same structure, which r²SCAN+rVV10 in our DFT code relaxed, mostly from a learned potential's proposal. Each element's binding energies are tied to one measured line, so the functionals' agreement on their size shows little, and it's their changes between members that test them. The runs have a frozen core, and on our test molecules r²SCAN's 2p shifts of Al, Si, P and S were on average 6 to 7% larger than all-electron PySCF's, by up to 0.6 eV, and some metals' were off by as large a share or more. A small shift whose initial- and final-state parts nearly cancel can be off by a larger one. A member with unlike atoms of an element gives the sort that its note names. Unless the quantity names an element, that atom can be of another element from one member to the next, as the one that binds comes first. Outside metals each face has its own zero, its vacuum level, so a change of binding energy between faces includes that of their potentials, and spectra wouldn't show it as it stands. Members can differ in their site and coverage, and their own records have the known errors."], "members": [{"member": "bare Cu(111)", "note": "2p3/2 of Mg in C5H5Mg, bonded to 5 C, and to 3 Cu of the surface; counted from free MgCp2's Mg bonded to 10 C; its sort is unchecked against measurements", "r²SCAN": -1.88, "RPBE": -1.99, "PBEsol": -1.75}, {"member": "bare Co(0001)", "note": "2p3/2 of Mg in C5H5Mg, bonded to 5 C, and to 3 Co of the surface; counted from free MgCp2's Mg bonded to 10 C; its sort is unchecked against measurements", "r²SCAN": -1.72, "RPBE": -1.88, "PBEsol": -1.63}], "agreement": {"margin": 0.1, "all methods": {"on_each_member's_sign": {"agree": 2, "disagree": 0}, "on_each_pair's_order": {"agree": 1, "disagree": 0}}, "RPBE against r²SCAN": {"on_each_member's_sign": {"agree": 2, "disagree": 0}, "on_each_pair's_order": {"agree": 1, "disagree": 0}, "mean_difference": -0.135, "mean_absolute_difference_as_percent_of_the_mean_size": 7.5, "mean_absolute_difference_in_changes_between_members_as_percent_of_their_mean_size": 31.2}, "PBEsol against r²SCAN": {"on_each_member's_sign": {"agree": 2, "disagree": 0}, "on_each_pair's_order": {"agree": 1, "disagree": 0}, "mean_difference": 0.11, "mean_absolute_difference_as_percent_of_the_mean_size": 6.1, "mean_absolute_difference_in_changes_between_members_as_percent_of_their_mean_size": 25.0}}}, {"quantity": "C 1s binding energy from the Fermi level, in eV", "methods_and_checks": ["Plane-wave PAW DFT in VASP 6.6.1, as the difference of total energies with and without a core hole, corrected on a surface for the hole's periodic images. Each functional takes the same structure, which r²SCAN+rVV10 in our DFT code relaxed, mostly from a learned potential's proposal. Each element's binding energies are tied to one measured line, so the functionals' agreement on their size shows little, and it's their changes between members that test them. The runs have a frozen core, and on our test molecules r²SCAN's 2p shifts of Al, Si, P and S were on average 6 to 7% larger than all-electron PySCF's, by up to 0.6 eV, and some metals' were off by as large a share or more. A small shift whose initial- and final-state parts nearly cancel can be off by a larger one. A member with unlike atoms of an element gives the sort that its note names. Unless the quantity names an element, that atom can be of another element from one member to the next, as the one that binds comes first. Outside metals each face has its own zero, its vacuum level, so a change of binding energy between faces includes that of their potentials, and spectra wouldn't show it as it stands. Members can differ in their site and coverage, and their own records have the known errors."], "members": [{"member": "bare Cu(111)", "note": "1s of C in C5H5, bonded to H and 2 C, and to Cu of the surface; its sort is unchecked against measurements", "r²SCAN": 284.07, "RPBE": 284.09, "PBEsol": 284.15}, {"member": "bare Co(0001)", "note": "1s of C in C5H5, bonded to H and 2 C, and to Co of the surface; its sort is unchecked against measurements", "r²SCAN": 283.95, "RPBE": 284.01, "PBEsol": 284.09}], "agreement": {"margin": 0.1, "all methods": {"on_each_member's_sign": {"agree": 2, "disagree": 0}, "on_each_pair's_order": {"agree": 0, "disagree": 0, "too_close_to_tell": 1}}, "RPBE against r²SCAN": {"on_each_member's_sign": {"agree": 2, "disagree": 0}, "on_each_pair's_order": {"agree": 0, "disagree": 0, "too_close_to_tell": 1}, "mean_difference": 0.04, "mean_absolute_difference_as_percent_of_the_mean_size": 0.0, "mean_absolute_difference_in_changes_between_members_as_percent_of_their_mean_size": 33.3}, "PBEsol against r²SCAN": {"on_each_member's_sign": {"agree": 2, "disagree": 0}, "on_each_pair's_order": {"agree": 0, "disagree": 0, "too_close_to_tell": 1}, "mean_difference": 0.11, "mean_absolute_difference_as_percent_of_the_mean_size": 0.0, "mean_absolute_difference_in_changes_between_members_as_percent_of_their_mean_size": 50.0}}}, {"quantity": "shift from free MgCp2's C bonded to H, 2 C and Mg, in eV", "methods_and_checks": ["Plane-wave PAW DFT in VASP 6.6.1, as the difference of total energies with and without a core hole, corrected on a surface for the hole's periodic images. Each functional takes the same structure, which r²SCAN+rVV10 in our DFT code relaxed, mostly from a learned potential's proposal. Each element's binding energies are tied to one measured line, so the functionals' agreement on their size shows little, and it's their changes between members that test them. The runs have a frozen core, and on our test molecules r²SCAN's 2p shifts of Al, Si, P and S were on average 6 to 7% larger than all-electron PySCF's, by up to 0.6 eV, and some metals' were off by as large a share or more. A small shift whose initial- and final-state parts nearly cancel can be off by a larger one. A member with unlike atoms of an element gives the sort that its note names. Unless the quantity names an element, that atom can be of another element from one member to the next, as the one that binds comes first. Outside metals each face has its own zero, its vacuum level, so a change of binding energy between faces includes that of their potentials, and spectra wouldn't show it as it stands. Members can differ in their site and coverage, and their own records have the known errors."], "members": [{"member": "bare Cu(111)", "note": "1s of C in C5H5, bonded to H and 2 C, and to Cu of the surface; counted from free MgCp2's C bonded to H, 2 C and Mg; its sort is unchecked against measurements", "r²SCAN": -1.05, "RPBE": -1.19, "PBEsol": -1.01}, {"member": "bare Co(0001)", "note": "1s of C in C5H5, bonded to H and 2 C, and to Co of the surface; counted from free MgCp2's C bonded to H, 2 C and Mg; its sort is unchecked against measurements", "r²SCAN": -1.0, "RPBE": -1.1, "PBEsol": -0.88}], "agreement": {"margin": 0.1, "all methods": {"on_each_member's_sign": {"agree": 2, "disagree": 0}, "on_each_pair's_order": {"agree": 0, "disagree": 0, "too_close_to_tell": 1}}, "RPBE against r²SCAN": {"on_each_member's_sign": {"agree": 2, "disagree": 0}, "on_each_pair's_order": {"agree": 0, "disagree": 0, "too_close_to_tell": 1}, "mean_difference": -0.12, "mean_absolute_difference_as_percent_of_the_mean_size": 11.7, "mean_absolute_difference_in_changes_between_members_as_percent_of_their_mean_size": null}, "PBEsol against r²SCAN": {"on_each_member's_sign": {"agree": 2, "disagree": 0}, "on_each_pair's_order": {"agree": 0, "disagree": 0, "too_close_to_tell": 1}, "mean_difference": 0.08, "mean_absolute_difference_as_percent_of_the_mean_size": 7.8, "mean_absolute_difference_in_changes_between_members_as_percent_of_their_mean_size": null}}}, {"quantity": "shift from the substrate's own line, of a surface atom that the species has changed, in eV", "methods_and_checks": ["Plane-wave PAW DFT in VASP 6.6.1, as the difference of total energies with and without a core hole, corrected on a surface for the hole's periodic images. Each functional takes the same structure, which r²SCAN+rVV10 in our DFT code relaxed, mostly from a learned potential's proposal. Each element's binding energies are tied to one measured line, so the functionals' agreement on their size shows little, and it's their changes between members that test them. The runs have a frozen core, and on our test molecules r²SCAN's 2p shifts of Al, Si, P and S were on average 6 to 7% larger than all-electron PySCF's, by up to 0.6 eV, and some metals' were off by as large a share or more. A small shift whose initial- and final-state parts nearly cancel can be off by a larger one. A member with unlike atoms of an element gives the sort that its note names. Unless the quantity names an element, that atom can be of another element from one member to the next, as the one that binds comes first. Outside metals each face has its own zero, its vacuum level, so a change of binding energy between faces includes that of their potentials, and spectra wouldn't show it as it stands. Members can differ in their site and coverage, and their own records have the known errors."], "members": [{"member": "bare Cu(111)", "note": "2p3/2 of surface Cu bonded to 9 Cu, and to C of the species; its sort is unchecked against measurements", "r²SCAN": -0.05, "RPBE": -0.06, "PBEsol": -0.06}, {"member": "bare Co(0001)", "note": "2p3/2 of surface Co bonded to 9 Co, and to C of the species; its own record has a doubt; its sort is unchecked against measurements", "r²SCAN": -0.04, "RPBE": -0.11, "PBEsol": -0.13}], "agreement": {"margin": 0.1, "all methods": {"on_each_member's_sign": {"agree": 0, "disagree": 0, "too_close_to_tell": 2}, "on_each_pair's_order": {"agree": 0, "disagree": 0, "too_close_to_tell": 1}}, "RPBE against r²SCAN": {"on_each_member's_sign": {"agree": 0, "disagree": 0, "too_close_to_tell": 2}, "on_each_pair's_order": {"agree": 0, "disagree": 0, "too_close_to_tell": 1}, "mean_difference": -0.04, "mean_absolute_difference_as_percent_of_the_mean_size": null, "mean_absolute_difference_in_changes_between_members_as_percent_of_their_mean_size": null}, "PBEsol against r²SCAN": {"on_each_member's_sign": {"agree": 0, "disagree": 0, "too_close_to_tell": 2}, "on_each_pair's_order": {"agree": 0, "disagree": 0, "too_close_to_tell": 1}, "mean_difference": -0.05, "mean_absolute_difference_as_percent_of_the_mean_size": null, "mean_absolute_difference_in_changes_between_members_as_percent_of_their_mean_size": null}}}]}